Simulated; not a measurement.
{"formula": "CsLa(SO4)2", "space_group": "P2_1/c", "property": "relaxed structure and formation energy", "method": {"name": "r²SCAN", "program": "dft", "known_error": "On oxides and halides in our tests, it missed measured formation enthalpies by 0.07 eV per atom and volumes by 1% on average. Its competing phases and elements may have used any of our builds. Put on one zero, their energies agreed within 0.13 meV per atom in nine of ten, but about one magnetic run in fifty ended in another state."}, "notes": ["A learned potential took the relaxation's first steps, and DFT finished it. No distortion of lower symmetry was looked for, except any that an order of spins or orbitals brings, so the crystal may be unstable against one.", "The hull is built from a list of measured and predicted phases of these elements, in the same method. Most of those were relaxed by a learned potential and then loosely by DFT, which in a few left the potential's cell as it was.", "A label such as S1 counts that element's sites, in the structure's order.", "Our list of phases has no other structure of this formula, so none was compared.", "The gap in r²SCAN is typically 20 to 30% too narrow, by our tests."], "structure": {"cell": {"a": 7.975, "b": 5.522, "c": 18.755, "beta": 113.56}, "sites": [["Cs", "4e", 0.0221, 0.2309, 0.3849], ["La", "4e", 0.4944, 0.687, 0.3632], ["S", "4e", 0.2965, 0.2336, 0.2535], ["S", "4e", 0.3483, 0.7566, 0.5213], ["O", "4e", 0.215, 0.0552, 0.7766], ["O", "4e", 0.2222, 0.2113, 0.1679], ["O", "4e", 0.2394, 0.5625, 0.5374], ["O", "4e", 0.264, 0.0095, 0.2886], ["O", "4e", 0.3, 0.7208, 0.9369], ["O", "4e", 0.3112, 0.5083, 0.0506], ["O", "4e", 0.457, 0.1882, 0.9369], ["O", "4e", 0.4981, 0.2185, 0.7809]], "relaxed_in": "r²SCAN", "before_relaxation": {"source": "a measured one from the Crystallography Open Database", "space_group": "P2_1/c", "cell": {"a": 7.929, "b": 5.483, "c": 18.713, "beta": 113.6}, "sites": [["Cs", "4e", 0.0204, 0.2352, 0.3842], ["La", "4e", 0.4949, 0.6919, 0.3641], ["S", "4e", 0.2954, 0.2372, 0.2536], ["S", "4e", 0.3424, 0.7556, 0.5198], ["O", "4e", 0.2149, 0.051, 0.7773], ["O", "4e", 0.2227, 0.2174, 0.1684], ["O", "4e", 0.238, 0.5578, 0.5367], ["O", "4e", 0.2597, 0.0118, 0.2874], ["O", "4e", 0.2931, 0.7267, 0.9354], ["O", "4e", 0.3038, 0.5096, 0.0489], ["O", "4e", 0.4605, 0.1945, 0.9381], ["O", "4e", 0.4989, 0.2204, 0.7822]]}}, "values": {"formation_energy_eV_per_atom": -2.299, "energy_above_hull_meV_per_atom": 0, "cohesive_energy_eV_per_atom": 5.07, "band_gap_eV": 5.28, "gap_is_direct": true, "least_direct_gap_eV": 5.28, "density_g_per_cm3": 4.07, "volume_Å3_per_atom": 15.77, "magnetic_order": "none", "dimensions_of_bonding": 3, "is_polar": false, "nearest_neighbours_Å": {"S–O": 1.47, "La–O": 2.48, "Cs–O": 3.2}, "neighbours": {"Cs": "14 O at 3.20 to 3.85 Å [1 more O at 4.57 Å]", "La": "9 O at 2.48 to 2.78 Å [2 more O at 3.61 to 3.63 Å]", "S1 and S2": "4 O at 1.47 to 1.50 Å", "O1, O2, O3, O4 and O6": "1 S at 1.47 to 1.48 Å, 1 La at 2.48 to 2.59 Å and 2 Cs at 3.20 to 3.55 Å", "O5": "1 S at 1.48 Å, 1 La at 2.51 Å and 2 Cs at 3.22 and 3.65 Å", "O7": "1 S at 1.48 Å, 1 La at 2.57 Å and 1 Cs at 3.24 Å", "O8": "1 S at 1.50 Å, 2 La at 2.73 and 2.78 Å and 1 Cs at 3.85 Å"}, "shortest_distances_of_other_pairs_Å": {"Cs–S": 3.85}, "lowest_mixture_of_other_formulas": [{"formula": "La2(SO4)3", "space_group": "C2/c", "share_of_atoms": 0.708, "formation_energy_eV_per_atom": -2.341, "structure_is_by_analogy": true}, {"formula": "Cs2SO4", "space_group": "Pnma", "share_of_atoms": 0.292, "formation_energy_eV_per_atom": -2.043, "structure_is_from": "the Materials Project"}], "energy_above_that_mixture_meV_per_atom": -45}, "measured": ["Measured at an unlisted temperature: a = 7.929 Å, b = 5.483 Å, c = 18.713 Å and β = 113.60° (Bukovec et al., Acta Crystallographica B 36, 129, 1980; COD 2106082). The relaxed volume is 1.6% larger. In the measured cell, the relaxed fractional coordinates put every atom within 0.06 Å of its measured place.", "Measured: density 4.19 g/cm³ (monoclinic).", "Measured: density 4.13 g/cm³ (monoclinic, calculated from X-ray cell).", "Measured: volume 15.53 Å³/atom (diffraction)."], "notes_on_the_results": {"notes": ["Through its 9 O, La shares edges with 3 S, and corners with 2 La and 3 S. Through its 4 O, S1 shares edges with 2 La, and a corner with 1 La. Through its 4 O, S2 shares an edge with 1 La, and corners with 2 La. That count leaves out Cs.", "The formation energy is relative to bcc Cs, double hcp La, orthorhombic S₈ and O₂ molecules.", "The relaxed crystal is itself among the listed phases, one from the Materials Project, and the Materials Project or the COD lists a sample in its space group.", "No moments survive from a start with parallel spins.", "The band gap is direct, at Γ. The conduction bands are as low at the zone-boundary point k = (0, 0, 0.5), to within 0.01 eV. Here k is in the reciprocal axes of the conventional cell."]}, "run_times": {"relaxation_and_ground_state": ["The learned potential PET-MAD, first guess at the structure, which DFT may not use (48 atoms): 15 s on 4 vCPUs (Intel Xeon).", "r²SCAN single point, 2 runs (48 atoms): 19 s (60 k-points) and 20 s (12 k-points, spin-polarised) on 16 vCPUs (AMD EPYC).", "r²SCAN relaxation (48 atoms, 12 k-points, 6 steps): 23 s on 16 vCPUs (AMD EPYC).", "r²SCAN single point with band energies, 2 runs (48 atoms, 12 k-points): 31 s (bands at 42 k-points) and 40 s (bands at 47 k-points) on 16 vCPUs (AMD EPYC).", "Together these used 36 vCPU-minutes."]}}